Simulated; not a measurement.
{"formula": "ScV5Ru6", "space_group": "Cmmm", "property": "relaxed structure and formation energy", "method": {"name": "r²SCAN", "program": "dft", "known_error": "On magnetic metals in our tests, it missed measured formation enthalpies by 0.08 eV per atom and volumes by 2% on average. Its competing phases and elements may have used any of our builds. Put on one zero, their energies agreed within 0.13 meV per atom in nine of ten, but about one magnetic run in fifty ended in another state."}, "notes": ["A learned potential took the relaxation's first steps, and DFT finished it. No distortion of lower symmetry was looked for, except any that an order of spins or orbitals brings, so the crystal may be unstable against one.", "The hull is built from a list of measured and predicted phases of these elements, in the same method. Most of those were relaxed by a learned potential and then loosely by DFT, which in a few left the potential's cell as it was.", "In our tests the cohesive energies of 22 transition metals missed by 0.4 eV per atom on average, and a compound carries its elements' errors in proportion.", "The states at the Fermi level are averaged over about 0.1 eV.", "A label such as V1 counts that element's sites, in the structure's order.", "The formation energy is relative to hcp Sc (ferromagnetic in r²SCAN, unlike the real metal; the moments lower that metal by about 40 meV per Sc atom), bcc V and hcp Ru.", "Our list of phases has no other structure of this formula, so none was compared.", "r²SCAN can give a metal moments that are too large, or that the real one lacks, and can choose the wrong order."], "structure": {"cell": {"a": 4.242, "b": 12.761, "c": 6.16}, "sites": [["Sc", "2a", 0, 0, 0], ["V", "2d", 0, 0, 0.5], ["V", "4i", 0, 0.3263, 0], ["V", "4j", 0, 0.3333, 0.5], ["Ru", "4l", 0, 0.5, 0.2642], ["Ru", "8n", 0, 0.1688, 0.2652]], "relaxed_in": "r²SCAN", "before_relaxation": {"source": "a calculated one from the Alexandria database", "space_group": "Cmmm", "cell": {"a": 4.289, "b": 12.9, "c": 6.12}, "sites": [["Sc", "2a", 0, 0, 0], ["V", "2d", 0, 0, 0.5], ["V", "4i", 0, 0.3281, 0], ["V", "4j", 0, 0.3323, 0.5], ["Ru", "4l", 0, 0.5, 0.2599], ["Ru", "8n", 0, 0.1687, 0.2589]]}}, "values": {"formation_energy_eV_per_atom": -0.363, "energy_above_hull_meV_per_atom": 29, "cohesive_energy_eV_per_atom": 5.79, "band_gap_eV": 0.0, "states_at_fermi_level_per_eV_per_atom": 0.63, "unenhanced_sommerfeld_coefficient_mJ_per_K2_per_mol_of_atoms": 1.48, "density_g_per_cm3": 9.02, "volume_Å3_per_atom": 13.89, "magnetic_order": "ferromagnetic", "kind_of_order_is_decided_in_this_method": true, "net_moment_μB_per_formula_unit": 3.02, "dimensions_of_bonding": 3, "is_polar": false, "nearest_neighbours_Å": {"V–Ru": 2.55, "Sc–Ru": 2.67}, "neighbours": {"Sc": "8 Ru (4 at 2.67 and 4 at 2.70 Å) and 6 V (4 at 3.07 and 2 at 3.08 Å)", "V1": "8 Ru (4 at 2.57 and 4 at 2.59 Å), 4 V at 3.00 Å and 2 Sc at 3.08 Å", "V2": "8 Ru (2 at 2.59, 4 at 2.68 and 2 at 2.75 Å), 4 V (2 at 2.88 and 2 at 3.08 Å) and 2 Sc at 3.07 Å", "V3": "8 Ru (2 at 2.55, 4 at 2.57 and 2 at 2.58 Å) and 6 V (4 at 3.00 and 2 at 3.08 Å)", "Ru1": "6 V (2 at 2.57, 2 at 2.58 and 2 at 2.75 Å), 2 Sc at 2.67 Å and 5 Ru (1 at 2.90 and 4 at 3.02 Å)", "Ru2": "7 V at 2.55 to 2.68 Å, 1 Sc at 2.70 Å and 5 Ru (1 at 2.89, 2 at 2.97 and 2 at 3.02 Å)"}, "lowest_mixture_of_other_formulas": [{"formula": "V5Ru3", "space_group": "Cmmm", "share_of_atoms": 0.333, "formation_energy_eV_per_atom": -0.367, "structure_is_from": "Alexandria"}, {"formula": "V3Ru5", "space_group": "Pbam", "share_of_atoms": 0.333, "formation_energy_eV_per_atom": -0.29, "structure_is_by_analogy": true}, {"formula": "ScVRu2", "space_group": "P4/mmm", "share_of_atoms": 0.333, "formation_energy_eV_per_atom": -0.522, "structure_is_from": "OQMD"}], "energy_above_that_mixture_meV_per_atom": 29}, "run_times": {"relaxation_and_ground_state": ["The learned potential PET-OMat, first guess at the structure, which DFT may not use (12 atoms): 10 s on 4 vCPUs (AMD EPYC).", "r²SCAN single point, 2 runs (12 atoms): 11 s (270 k-points, light settings) and 13 s (72 k-points, spin-polarised) on 4 vCPUs (AMD EPYC).", "r²SCAN single point, 19 runs (spin-polarised): from 8 s (12 atoms, 270 k-points, light settings) to 1.7 min (24 atoms, 210 k-points, light settings) on 16 vCPUs, summing to 10 min.", "r²SCAN relaxation, 3 runs (spin-polarised): from 31 s (12 atoms, 216 k-points, 10 steps) to 43 s (24 atoms, 120 k-points, 5 steps) on 16 vCPUs (AMD EPYC), summing to 1.8 min.", "r²SCAN single point with band energies (12 atoms, 540 k-points, bands at 220 k-points, spin-polarised): 25 s on 16 vCPUs (AMD EPYC).", "Together these used 3.3 vCPU-hours."]}}